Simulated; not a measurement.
{"formula": "AgAlGeSe4", "space_group": "I-4", "property": "band gap under pressure", "method": {"name": "r²SCAN+rVV10, from cells of slightly less and more volume with the shape and atoms relaxed, at 0 K", "program": "dft", "known_error": "In our tests of r²SCAN on nine mostly stiff crystals without moments, the gap's dE/d ln V was on average 1.0 eV from the measured one and its dE/dP 7 meV per GPa, though a soft crystal's error per GPa can be many times that."}, "notes": ["The remaining notes are on the crystal's structure and ground state.", "r²SCAN+rVV10 puts Cu's and Ag's filled d levels too high, so such a compound's gap is typically 0.6 to 1.1 eV too narrow, and can close."], "caution": "Some of these results are doubtful; see the notes after them.", "values": {"gap_slope_with_pressure_meV_per_GPa": null, "gap_slope_with_log_volume_eV": null, "least_direct_gap_slope_with_log_volume_eV": null, "hydrostatic_bulk_modulus_GPa": 37.0}, "structure": {"cell": {"a": 5.898, "c": 10.236}, "sites": [["Ag", "2a", 0, 0, 0], ["Al", "2b", 0, 0, 0.5], ["Ge", "2c", 0, 0.5, 0.25], ["Se", "8g", 0.2313, 0.2355, 0.3632]], "relaxed_in": "r²SCAN+rVV10", "starting_structure": "a calculated one from the Alexandria database"}, "ground_state": {"method": "r²SCAN+rVV10", "program": "dft", "energy_above_hull_meV_per_atom": 3, "band_gap_eV": 1.83, "magnetic_order": "none"}, "notes_on_the_results": {"notes": ["With 2% less and more volume (steps of 0.02 in ln V), and the shape and atoms relaxed, the pressure changes by +0.77 and −0.71 GPa, which is a bulk modulus of 37.0 GPa. Each 1% of volume changes a by 0.44% and c by 0.12%.", "The r²SCAN+rVV10 gap changes by −24 meV when squeezed and by −3 meV when stretched. Those make no single slope. The squeezed side alone gives a dE/d ln V of 1.21 eV and the stretched side −0.14, and neither counts as a result.", "The least direct gap changes by −27 meV when squeezed and by −7 meV when stretched. Those make no single slope. The squeezed side alone gives a dE/d ln V of 1.37 eV and the stretched side −0.37, and neither counts as a result."]}, "run_times": {"this_property": ["r²SCAN+rVV10 relaxation in a fixed cell, 5 runs (7 atoms, 245 k-points): from 8 s (1 step) to 14 s (4 steps) on 16 vCPUs (AMD EPYC), summing to 54 s.", "r²SCAN+rVV10 single point with band energies, 3 runs (7 atoms, 4×4×4 k-mesh, bands at 46 k-points): 14 to 15 s each on 4 vCPUs (AMD EPYC), summing to 44 s.", "Together these used 17 vCPU-minutes."]}}